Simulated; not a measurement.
{"formula": "YTiAs", "space_group": "I4/mmm", "property": "magnetic ordering temperature, exchange couplings and magnons", "method": {"name": "r²SCAN linear response, with a classical Monte Carlo", "program": "The DFT code and UppASD 6.0.2"}, "notes": ["The spins are turned slightly, with all the electrons free to relax, and the energy is mapped on E = −Σ J e·e over pairs of unit vectors, so a positive J favours parallel spins.", "The response is on a k-mesh of 540 points, with 132 empty bands and a smearing of 0.1 eV.", "The model leaves out anisotropy, which can hold a collinear order against a small gain.", "The Curie–Weiss temperature is much rougher than an ordering temperature, and can have the wrong sign where couplings compete.", "A coupling's neighbours are the number of such pairs that an atom of its first site has, on average.", "The remaining notes are on the crystal's structure and ground state.", "r²SCAN can give a metal moments that are too large, or that the real one lacks, and can choose the wrong order."], "caution": "Some of these results are doubtful; see the notes after them.", "values": {"neel_temperature_K": null, "mean_field_temperature_K": null, "curie_weiss_temperature_K": -24, "model_keeps_the_order": false, "magnon_bandwidth_meV": null, "mean_spins_with_what_they_induce_μB": {"Ti": 1.45}, "chief_couplings": [{"pair": "Ti–Ti", "distance_Å": 2.83, "neighbours": 2, "spins": "parallel", "J_meV": 31.1}, {"pair": "Ti–Ti", "distance_Å": 2.83, "neighbours": 2, "spins": "opposed", "J_meV": -1.3}, {"pair": "Ti–Ti", "distance_Å": 4.01, "neighbours": 2, "spins": "opposed", "J_meV": -10.8}, {"pair": "Ti–Ti", "distance_Å": 4.01, "neighbours": 2, "spins": "opposed", "J_meV": -7.7}, {"pair": "Ti–Ti", "distance_Å": 5.67, "neighbours": 2, "spins": "parallel", "J_meV": -20.8}, {"pair": "Ti–Ti", "distance_Å": 5.67, "neighbours": 2, "spins": "parallel", "J_meV": -6.0}, {"pair": "Ti–Ti", "distance_Å": 6.34, "neighbours": 4, "spins": "parallel", "J_meV": 3.6}, {"pair": "Ti–Ti", "distance_Å": 6.34, "neighbours": 4, "spins": "opposed", "J_meV": 2.4}, {"pair": "Ti–Ti", "distance_Å": 8.01, "neighbours": 2, "spins": "parallel", "J_meV": -3.9}, {"pair": "Ti–Ti", "distance_Å": 8.01, "neighbours": 2, "spins": "parallel", "J_meV": 1.3}, {"pair": "Ti–Ti", "distance_Å": 8.5, "neighbours": 2, "spins": "opposed", "J_meV": 3.7}, {"pair": "Ti–Ti", "distance_Å": 8.5, "neighbours": 2, "spins": "parallel", "J_meV": 1.0}, {"pair": "Ti–Ti", "distance_Å": 9.92, "neighbours": 4, "spins": "parallel", "J_meV": -1.2}, {"pair": "Ti–Ti", "distance_Å": 9.92, "neighbours": 4, "spins": "parallel", "J_meV": 0.6}, {"pair": "Ti–Ti", "distance_Å": 9.92, "neighbours": 8, "spins": "opposed", "J_meV": 0.2}, {"pair": "Ti–Ti", "distance_Å": 12.67, "neighbours": 8, "spins": "parallel", "J_meV": {"from": -0.9, "to": 2.7}}]}, "structure": {"cell": {"a": 4.007, "c": 15.267}, "sites": [["Y", "4e", 0, 0, 0.1746], ["Ti", "4c", 0, 0.5, 0], ["As", "4e", 0, 0, 0.375]], "relaxed_in": "r²SCAN", "starting_structure": "a calculated one from the Alexandria database"}, "ground_state": {"method": "r²SCAN", "program": "dft", "energy_above_hull_meV_per_atom": 88, "magnetic_order": "antiferromagnetic"}, "notes_on_the_results": {"notes": ["With all its spins parallel, the crystal lies 28 meV per spin above this order in r²SCAN, which is far more than in the model. So its spins don't follow the model, and none of these values can be relied on.", "In this calculation it is a metal.", "All of one atom's couplings add up to: Ti +53.1 meV. In such a sum each counts as positive where it favours this order. The model fades them out between 7 and 14 Å, and each sum is of the faded ones, though the chief couplings are given whole. Pairs that the crystal's symmetry relates have different couplings in this order, which no Heisenberg model on a rigid lattice would give. One cause may be that the order strains the cell, so that the pairs' lengths differ from those listed by up to 0.03 Å. The couplings are therefore averaged, and then add up to: Ti −16.0 meV. In the model, parallel spins lie 4.9 meV per spin below this order, with the structure held.", "Cooled in UppASD, the model ends in a spiral or canted state, 37 meV per spin below this order. In that state the Ti–Ti pairs at 4.01 Å that are opposed in this order have a mean cosine of 0.00, and the Ti–Ti pairs at 5.67 Å that are parallel in this order have a mean cosine of −1.00. That is for the averaged couplings. With those that were calculated, a small turn lowers this order's energy markedly, so a canted state or another order may lie lower.", "In a classical Monte Carlo (UppASD) the cooled state orders at 103 K, against 222 K in mean field. Since that state isn't the collinear order that was calculated, neither of its temperatures is given as a value. Couplings from small turns may not hold so far from the calculated order, so they suggest only that turning some spins would lower it. In one direction its order has next to no stiffness, since its layers or chains are hardly coupled or since couplings cancel, and a lone layer or chain of such spins never quite orders. So the Monte Carlo's figure is only an estimate: the temperature at which the order spreads across the finite sample that was simulated, or across one of its layers. Whether and where the real crystal orders would depend on its anisotropy and on quantum fluctuations, which are left out.", "The remaining notes are on the crystal's structure and ground state.", "In its magnetic order, a distortion strains the crystal by up to 0.3%, which is averaged out in the structure that is given."]}, "run_times": {"this_property": ["r²SCAN single point (12 atoms, 75 k-points, spin-polarised, light settings): 21 s on 4 vCPUs (Intel Xeon).", "r²SCAN single point with exchange couplings (12 atoms, 540 k-points, spin-polarised): 1.9 h on 16 vCPUs (Intel Xeon).", "UppASD, classical Heisenberg Monte Carlo temperature scan with the model's ground state (4 spins and 364 couplings per cell, supercells of some thousands of spins): 67 s on 16 vCPUs (AMD EPYC).", "Together these used 30 vCPU-hours."]}}